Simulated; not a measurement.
{"formula": "Mg2Rh3Bi", "space_group": "P-3m1", "property": "plasma frequency and Fermi velocity", "method": {"name": "r²SCAN", "program": "The DFT code and BoltzTraP2 26.3.1", "known_error": "In our tests on 28 metals, its plasma frequencies missed the measured ones by 13% in the median and were mostly too high, most of all in the magnets Fe and FeSn, at 1.7 and 2.6 times the measured."}, "notes": ["BoltzTraP2 interpolated the bands from 606 irreducible k-points. The sums over the Fermi surface are at 300 K, without spin–orbit coupling. The plasma frequency is Drude's, unscreened. All electrons are taken to have one mean free path λ, which isn't calculated. Correlations that make electrons heavier are left out."], "structure": {"cell": {"a": 4.49, "c": 5.499}, "sites": [["Mg", "2d", "1/3", "2/3", 0.1492], ["Rh", "1a", 0, 0, 0], ["Rh", "2d", "1/3", "2/3", 0.6648], ["Bi", "1b", 0, 0, 0.5]], "relaxed_in": "r²SCAN", "starting_structure": "a calculated one from the Alexandria database"}, "values": {"plasma_frequency_eV": 3.5, "rms_fermi_velocity_1e5_m_per_s": 4.48, "resistivity_times_mean_free_path_1e-16_ohm_m2": 20.7, "lowest_plasma_frequency_eV": 3.33, "highest_plasma_frequency_eV": 3.82, "resistivity_times_mean_free_path_along_best_axis_1e-16_ohm_m2": 19.6, "resistivity_times_mean_free_path_along_worst_axis_1e-16_ohm_m2": 21.3}, "ground_state": {"method": "r²SCAN", "program": "dft", "energy_above_hull_meV_per_atom": 25, "magnetic_order": "none"}, "notes_on_the_results": {"notes": ["The plasma frequency is 3.33 eV in the ab plane and 3.82 along c, with a root mean square of 3.50. On their own k-mesh, these sums have 0.37 states per eV and atom at the Fermi level.", "The resistivity times λ is 21.3 × 10⁻¹⁶ Ω m² in the ab plane and 19.6 along c, with a harmonic mean of 20.7."]}, "run_times": {"this_property": ["r²SCAN single point with band energies, 4 runs (6 atoms, 525 k-points): from 11 s (bands at 101 k-points) to 23 s (bands at 320 k-points) on 4 vCPUs (AMD EPYC), summing to 73 s.", "r²SCAN single point with band energies (6 atoms, 525 k-points, bands at 606 k-points): 6 s on 16 vCPUs (AMD EPYC).", "BoltzTraP2, band interpolation and Boltzmann transport, 3 runs (6 atoms): from 5 s (5 bands, 101 irreducible k-points) to 8 s (6 bands, 606 irreducible k-points) on 4 vCPUs (AMD EPYC), summing to 19 s.", "Together these used 7.7 vCPU-minutes."]}}